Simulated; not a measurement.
{"step": "Ru(CH3)Cp(CO)2* → Ru(CH2)Cp(CO)2* + H*", "covered_by": "O*, 16 in the cell, or 10.1 a nm²", "abbreviations": {"Cp": "cyclopentadienyl, C5H5"}, "face": "Ru(0001)", "about": "Part of a network of reactions for the thermal atomic layer deposition of Ru on itself. The slab was cut from the crystal at rev-vdW-DF2's lattice (a = 2.711, c = 4.276 Å), and is 6.4 Å thick, with its lowest 50% of atoms held. In rev-vdW-DF2's tests of this slab with Cl, CO and an adatom, a finer k-mesh than the energies' moved an energy of adsorption by up to 0.01 eV (0.5%), a wider cell (where the site was the same) by 0.01 eV (0.6%), and more held layers by 0.07 eV (3.3%), where the percentages are of those energies' mean size.", "method": "Plane-wave PAW DFT in our DFT code. rev-vdW-DF2 made the structures and vibrations, from starts that learned potentials proposed, and r²SCAN+rVV10, optB88-vdW and RPBE are single points on those structures. optB88-vdW is close kin to rev-vdW-DF2, so their agreement shows little. RPBE has no dispersion, so it binds large fragments too weakly, to the slab and to each other. A star marks what is adsorbed. Energies are electronic, with no zero-point energy unless they say so. PET-MAD ran with D3 dispersion. The slab is Ru100, with its lowest 50 atoms held, in a cell of 1.59 nm² by 27.5 Å, with a dipole correction. Its k-mesh is 2×2 shifted for structures and 3×3 shifted for energies, which are extrapolated from a Gaussian smearing of 0.2 eV. Each energy had a search for lower electronic states. rev-vdW-DF2's also tested for a magnet, and the other methods have spin only where it found one. In a bond or a structure the slab's atoms are marked (s) and the layer's (l), and z is from the slab's highest atom under the layer alone. Atoms count as bonded within 1.22 times the sum of their covalent radii plus 0.1 Å, and hollows of different stacking aren't told apart. Wavenumbers are with the slab held still, so by the reduced mass the stretch of a bond to one of its atoms is too low, by up to about half where that atom is much the lighter. The layer is held still too, so the stretch of a heavy atom's bond to one of its light atoms can be several times too low. The layer's copies are spectators, and whatever the equation names is added to them. Every structure has that same count, which stay whole on the slab but are arranged anew, and its energy is taken against the layer alone, as its own search arranged it, which needn't be the lowest way. What is added can squeeze the spectators into the rest of a small cell, which can cost more than on a wide face at this coverage. Only a metal atom that is added, bare or in a complex, may bond to spectators, and not if one of its ligands is their like. Any other bond to one counts as another species, and so as another step. Whether such a layer would form, or last at a process's temperature, isn't tested here. Each reactant and product is at its lowest found, in a cell of its own with the whole layer. But Ru(CH3)Cp(CO)2* was sought by landing the free molecule, so a lower form may lie behind a barrier. A path may pass through such a form, and the values still count from the given one.", "the_layer_alone_in_rev-vdW-DF2": {"copies_by_their_bonds": {"O to 3 Ru": 16}}, "search": "The learned potential PET-MAD began 18 scans and 40 guesses with the bonds half made, tried tops in 96 further arrangements of the spectators, and refined the lowest. A further search put DFT's top on the clean face among the spectators. DFT tried only the lowest few paths, and a lower one may exist. Moves between sites, of the spectators too, are taken to be faster than the step.", "known_errors": ["Against 15 barriers of small molecules on Ru, Rh, Ir and NiAl, derived from measurements (three are those of functionals that match molecular beams, one of them RPBE), the mean absolute error was 0.41 eV (46% of the mean size) in rev-vdW-DF2, 0.50 (55%) in r²SCAN+rVV10, 0.35 (39%) in optB88-vdW and 0.16 (18%) in RPBE. On average rev-vdW-DF2 put the 7 from the gas 0.56 eV (77%) too low, the 5 splittings on the surface 0.29 eV (31%) too low and the 3 recombinations 0.28 eV (22%) too high. In rev-vdW-DF2, 29 differences between them of over 0.2 eV (0.87 on average) were 58% off, and 86% had the right sign. So rev-vdW-DF2 missed our pass mark (0.2 eV and 25%, with differences under 50% off and 85% right in sign). RPBE met it. Trends between faces are barely tested. No measured case had a halogen, a precursor or a large ligand, or was on Mo or a silicide.", "In all 26 whole reactions that were checked against tabulated enthalpies (of metal halides, carbonyls and RuO₄), all four methods put the way from the gaseous precursor to the film too far uphill, by a mean 1.6 to 1.9 eV a molecule (47% to 57% of the mean size). Their spread doesn't show this error, and how it's shared among the steps is unknown.", "That check is of clean faces. Among spectators only two values were checked, water's binding among O on Ru and CO's barrier to burning among O on Rh (with 0.44 of a layer, against the measured 0.5), and the mean absolute error was 0.18 eV (20% of the mean size) in rev-vdW-DF2, 0.33 (37%) in r²SCAN+rVV10, 0.18 (21%) in optB88-vdW and 0.27 (30%) in RPBE. These are too few for a pass.", "A lower arrangement may exist. A fragment that is no step's reactant has seldom had such a start.", "Of 161 random states and tops on covered faces, a search twice as long from another seed found one lower by over 0.1 eV for 29 (18%), by 1.12 eV at most, and only a higher one for 25. It found one for 1 of the 2 that had none.", "In 14 random cases with no spin in the narrower cells, VASP's r²SCAN+rVV10 gave the saddles' heights over their two ends within 0.008 eV of this program's on average (1.0% of their mean size), and 0.04 eV at worst."], "outcome": "The top is a saddle that was converged on DFT's forces, with a negative curvature along its mode. DFT relaxations from its two sides gave the structures before and after it. Those could stop at 0.05 eV/Å, so either may be a shelf and no true minimum.", "top_above_the_reactants_eV": {"covered": {"rev-vdW-DF2": 1.51, "r²SCAN+rVV10": 1.84, "optB88-vdW": 1.38, "RPBE": 0.44, "range": "1.40 eV, 108% of their mean size (0.46 eV without RPBE)"}, "clean": {"rev-vdW-DF2": 0.31, "r²SCAN+rVV10": 0.25, "optB88-vdW": 0.4, "RPBE": 0.4}}, "top_above_the_free_molecule_eV": {"covered": {"rev-vdW-DF2": 0.27, "r²SCAN+rVV10": 0.01, "optB88-vdW": 0.17, "RPBE": 1.9, "range": "1.89 eV, 322% of their mean size (0.26 eV without RPBE)", "signs": "too near zero to tell"}, "clean": {"rev-vdW-DF2": -2.52, "r²SCAN+rVV10": -3.08, "optB88-vdW": -2.24, "RPBE": -0.02}}, "rise_of_the_top_from_the_clean_face_eV": {"rev-vdW-DF2": 2.79, "r²SCAN+rVV10": 3.09, "optB88-vdW": 2.41, "RPBE": 1.92, "range": "1.17 eV, 46% of their mean size (0.68 eV without RPBE)", "signs": "agree"}, "rates": {"about": "By transition-state theory, at kT/h over the highest in free energy of the top and the two sides, with no tunnelling, diffusion or count of equivalent paths. Where two fragments meet, a constant is per site, and is to be multiplied by both coverages. The adsorbate's atoms vibrate harmonically on a rigid slab, with imaginary modes and those under 50 cm⁻¹ raised to that, which understates the entropy of what is loosely bound. They leave out the layer's own vibrations and the entropy of its arrangements. The products apart have no energy here, so no rise to them is counted.", "°C": [200, 300, 400], "forward": {"rev-vdW-DF2_zero_point_change_to_the_top_eV": -0.19, "rev-vdW-DF2_prefactor_over_the_top_at_300_°C_per_s": "4.6e+14", "log10_rate_constant_per_s": {"rev-vdW-DF2": [0.4, 3.0, 4.8], "r²SCAN+rVV10": [-3.0, 0.1, 2.4], "optB88-vdW": [1.9, 4.2, 5.8], "RPBE": [11.8, 12.4, 12.8], "range": [14.8, 12.3, 10.4], "range_without_RPBE": [4.9, 4.1, 3.4]}}, "from_the_gas": {"about": "Of an ideal gas that is trapped at every collision, and then either leaves or takes this step, on 15 sites a nm². It assumes a free way to where the path begins, which may be a ready hole in the layer, so the real chance may be orders of magnitude lower.", "collisions_per_site_and_s_at_10_Pa": [5200.0, 4800.0, 4400.0], "log10_chance_per_collision_if_the_way_in_is_free": {"rev-vdW-DF2": [-7.1, -6.7, -6.4], "r²SCAN+rVV10": [-4.3, -4.4, -4.4], "optB88-vdW": [-6.1, -5.8, -5.6], "RPBE": [-24.5, -21.1, -18.6], "range": [20.2, 16.7, 14.2], "range_without_RPBE": [2.8, 2.3, 2.0]}}}, "in_rev-vdW-DF2": {"apart": {"Ru(CH3)Cp(CO)2*": "Ru to 3 Ru; C to 1 Ru; C to 3 Ru; O to 1 Ru", "H*": "H to 3 Ru"}, "along_the_path": {"before": {"eV_against_the_top_on_the_structures_mesh": -0.99, "parting_C2–H5_Å": 1.13, "bonded": "no bond to the slab"}, "top": {"eV_against_the_top_on_the_structures_mesh": 0.0, "parting_C2–H5_Å": 1.9, "bonded": "C to 1 Ru; H to 2 Ru"}, "after": {"eV_against_the_top_on_the_structures_mesh": -0.04, "parting_C2–H5_Å": 2.31, "bonded": "C to 1 Ru; H to 3 Ru"}}, "at_the_top": {"bonds_to_the_slab_Å": {"C2–Ru(s)": [2.27], "H5–Ru(s)": [1.75, 1.97]}, "own_bonds_Å": {"Ru1–C2": 2.14, "Ru1–C6": 2.26, "Ru1–C8": 2.28, "C6–C8": 1.42, "Ru1–C10": 2.3, "C8–C10": 1.44, "Ru1–C12": 2.3, "C10–C12": 1.42, "Ru1–C14": 2.28, "C6–C14": 1.44, "C12–C14": 1.43, "Ru1–C16": 1.87, "C16–O17": 1.16, "Ru1–C18": 1.88, "C18–O19": 1.16}, "bader_charge_e": 0.08, "bader_charges_e": {"Ru1": 0.84, "C2": -0.36, "C6": -0.09, "C8": -0.09, "C10": -0.1, "C12": -0.07, "C14": -0.12, "C16": 0.95, "O17": -1.1, "C18": 0.93, "O19": -1.11}, "work_function_eV": {"the_layer_alone": 6.42, "with_it": 5.32}, "wavenumbers_cm-1": "569i 17 36 38 57 82 84 90 101 110 122 189 292 306 320 355 436 452 466 489 508 516 561 581 585 594 597 800 815 818 823 832 900 905 916 981 992 1004 1048 1049 1107 1244 1257 1341 1346 1378 1405 1417 1961 2012 2943 3029 3140 3142 3153 3158 3168", "to_the_nearest_spectators_Å": ["H3–O(l) 2.42", "C10–O(l) 2.97", "H4–O(l) 3.04"], "structure_Å": "Ru1 0.00 0.00 3.90; C2 -0.86 -0.95 2.19; H3 -1.94 -0.78 2.30; H4 -0.64 -2.02 2.20; H5 0.32 -0.02 1.04; C6 -0.76 0.81 5.87; H7 -0.59 0.28 6.81; C8 0.10 1.79 5.31; H9 1.04 2.14 5.73; C10 -0.49 2.24 4.08; H11 -0.08 2.99 3.41; C12 -1.71 1.54 3.90; H13 -2.39 1.66 3.06; C14 -1.89 0.65 5.00; H15 -2.74 -0.01 5.16; C16 0.30 -1.74 4.51; O17 0.48 -2.80 4.92; C18 1.79 0.05 3.35; O19 2.93 0.12 3.14; Ru(s) -0.82 -0.75 -0.07; Ru(s) 0.58 1.59 -0.05; O(l) -3.49 -2.26 1.16; O(l) -0.88 2.34 1.13; O(l) 0.57 -4.62 1.18"}}, "notes": ["The two faces' tops are bound in unlike ways, so their difference includes a change of path.", "In RPBE the reactant lies above the free molecule at this structure, so barriers and rates from that state mean little there."], "doubts": ["The barrier to getting through the layer from the gas has no estimate here, and may be what limits this step.", "Some of these results are doubtful; see the notes after them."], "notes_on_the_results": {"doubts": ["On PET-MAD 16 of 112 starts of Ru(CH3)Cp(CO)2* on the clean face broke up, so it may split as it lands. Its state is only the lowest that stayed whole."]}, "run_times": ["a search for a fragment's layers with the learned potential PET-MAD (137 atoms): 3,325 s on 16 vCPUs (AMD EPYC).", "anneals by molecular dynamics, and relaxations with a learned potential, and not DFT (116 atoms): 103 s on one shared H100.", "relaxations with a learned potential, and not DFT (116 atoms): 1 s on one shared H100.", "rev-vdW-DF2 relaxation of a slab in our DFT code, 4 runs (116 atoms): 72 to 121 s each on 16 vCPUs (AMD EPYC).", "rev-vdW-DF2 single point on a slab in our DFT code, with a search for lower electronic states, 4 runs (116 to 135 atoms): 77 to 1,933 s each on 16 vCPUs (AMD EPYC, Intel Xeon).", "a search for a fragment's poses with the learned potential PET-MAD (119 atoms): 1,992 s on 16 vCPUs (Intel Xeon).", "a search for a step's saddles with the learned potential PET-MAD, 3 runs (119 to 135 atoms): 551 to 1,591 s each on 16 vCPUs (AMD EPYC, Intel Xeon).", "a search for a fragment's poses among spectators with the learned potential PET-MAD (135 atoms): 1,080 s on 16 vCPUs (AMD EPYC).", "rev-vdW-DF2 search for a saddle and its ends in our DFT code, with the learned potential PET-MAD choosing the steps, 3 runs (135 atoms): 1,653 to 3,028 s each on 16 vCPUs (AMD EPYC, Intel Xeon).", "r²SCAN+rVV10 single point on a slab in our DFT code, with a search for lower electronic states, 2 runs (116 to 135 atoms): 436 to 572 s each on 16 vCPUs (AMD EPYC).", "optB88-vdW single point on a slab in our DFT code, with a search for lower electronic states, 2 runs (116 to 135 atoms): 109 to 450 s each on 16 vCPUs (AMD EPYC, Intel Xeon).", "RPBE single point on a slab in our DFT code, with a search for lower electronic states, 2 runs (116 to 135 atoms): 77 to 178 s each on 16 vCPUs (AMD EPYC).", "rev-vdW-DF2 force constants of an adsorbate by finite differences in our DFT code, 4 runs (135 atoms): 1,122 to 2,202 s each on 16 vCPUs (AMD EPYC, Intel Xeon)."]}